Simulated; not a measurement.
{"formula": "HfO2", "space_group": "P2_1/c", "property": "infrared spectrum", "method": {"name": "r²SCAN, from the harmonic vibrations at Γ and the Born charges", "program": "dft", "known_error": "In our tests of r²SCAN on 200 measured infrared and Raman lines of 41 crystals, half of the frequencies were within 1.6% and nine in ten within 7%, soft ones worst, but no intensity was compared with a measurement."}, "notes": ["By symmetry, the optical modes are 9Ag + 9Bg, seen in Raman spectra alone; and 8Au + 7Bu, seen in infrared spectra alone.", "The lines are at their harmonic, transverse frequencies. Stability away from Γ wasn't calculated. Only some are described one by one, mostly the strongest. Intensities are areas, averaged over directions and for a mole of the formula as it's written. A relative one has the largest as 100, and is null where symmetry forbids the line. Brackets give the direction of the field that is absorbed. Only the main shares of the kinetic energy are given. A line with no motion named may still stretch bonds.", "The values leave out spin–orbit coupling.", "The remaining notes are on the crystal's structure and ground state.", "The gap in r²SCAN is typically 20 to 30% too narrow, by our tests."], "values": {"infrared_active_lines": 15, "strongest_line_cm-1": 312, "its_intensity_km_per_mol": 706, "total_intensity_km_per_mol": 3111, "highest_polar_longitudinal_frequency_cm-1": 804, "lines": [{"frequency_cm-1": 113, "symmetry": "Ag", "relative_intensity": null, "raman_active": true, "kinetic_energy": "O 77%, Hf 23%"}, {"frequency_cm-1": 227, "symmetry": "Bu (⊥ b)", "relative_intensity": 27, "raman_active": false, "kinetic_energy": "O 92%"}, {"frequency_cm-1": 256, "symmetry": "Au (∥ b)", "relative_intensity": 28, "raman_active": false, "kinetic_energy": "O 93%"}, {"frequency_cm-1": 312, "symmetry": "Bu (⊥ b)", "relative_intensity": 100, "raman_active": false, "kinetic_energy": "O 89%", "motion": "stretches Hf–O"}, {"frequency_cm-1": 328, "symmetry": "Bu (⊥ b)", "relative_intensity": 43, "raman_active": false, "kinetic_energy": "O 89%"}, {"frequency_cm-1": 341, "symmetry": "Au (∥ b)", "relative_intensity": 53, "raman_active": false, "kinetic_energy": "O 94%", "motion": "stretches Hf–O"}, {"frequency_cm-1": 385, "symmetry": "Bu (⊥ b)", "relative_intensity": 56, "raman_active": false, "kinetic_energy": "O 87%", "motion": "stretches Hf–O"}, {"frequency_cm-1": 407, "symmetry": "Au (∥ b)", "relative_intensity": 43, "raman_active": false, "kinetic_energy": "O 97%", "motion": "stretches Hf–O"}, {"frequency_cm-1": 510, "symmetry": "Bu (⊥ b)", "relative_intensity": 30, "raman_active": false, "kinetic_energy": "O 99%", "motion": "stretches Hf–O"}, {"frequency_cm-1": 770, "symmetry": "Bg", "relative_intensity": null, "raman_active": true, "kinetic_energy": "O 99%", "motion": "stretches Hf–O"}], "all_absorbing_lines_cm-1": [130, 181, 227, 248, 256, 312, 328, 341, 385, 407, 501, 510, 598, 655, 731], "their_relative_intensities": [0, 2, 27, 1, 28, 100, 43, 53, 56, 43, 19, 30, 17, 0, 21]}, "structure": {"cell": {"a": 5.114, "b": 5.181, "c": 5.296, "beta": 99.49}, "sites": [["Hf", "4e", 0.2238, 0.0419, 0.2919], ["O", "4e", 0.0521, 0.7424, 0.5214], ["O", "4e", 0.4302, 0.1665, 0.6558]], "relaxed_in": "r²SCAN", "starting_structure": "a measured one from the Crystallography Open Database"}, "measured": ["The measured highest Raman-active phonon that isn't an LO mode is 773 cm⁻¹, by Raman scattering, on a single crystal (quoted by Zhao and Vanderbilt, arXiv:cond-mat/0202454, 2002).", "A measured frequency includes anharmonicity, which a harmonic one leaves out, and a mode that the measurement doesn't see can lie higher."], "ground_state": {"method": "r²SCAN", "program": "dft", "energy_above_hull_meV_per_atom": 0, "magnetic_order": "none"}, "notes_on_the_results": {"notes": ["The measured lines, matched by symmetry and order, are as quoted by Zhao and Vanderbilt (arXiv:cond-mat/0202454).", "The Born charges, as means over directions and each element's atoms, are 5.14 for Hf and −2.57 for O."]}, "run_times": {"this_property": ["r²SCAN DFPT Γ-point phonons, permittivity and Born charges with their ground state (12 atoms, 72 k-points, 288-point k-mesh for the field's response in a reduced basis): 3.8 min on 16 vCPUs (AMD EPYC)."]}}